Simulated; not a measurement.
{"formula": "MnTiSb2O8", "space_group": "Cmmm", "property": "effective masses", "method": {"name": "r²SCAN+U without spin–orbit coupling or phonons, as the bare bands' conductivity masses, averaged over each edge's carriers at 300 K", "program": "The DFT code and BoltzTraP2 26.3.1"}, "notes": ["A carrier's mass is the harmonic mean over directions.", "The distance to the next band is the least at one k-point, among the states within 0.1 eV of the edge.", "The moments are held in their order, which a real crystal may have lost at 300 K. Another order, even of nearly the same energy, can halve or double a heavy mass.", "These masses can depend strongly on the U, and with the same U two codes differed by a quarter in one of our tests. Real carriers in such a crystal may hop as small polarons, which are left out.", "The remaining notes are on the crystal's structure and ground state.", "In our tests on oxides of divalent Mn or Ni, the gap in r²SCAN with a U was mostly too narrow, by up to 1.8 eV.", "r²SCAN+U can choose the wrong magnetic order, or give one to a crystal that really has none."], "caution": "Some of these results are doubtful; see the notes after them.", "structure": {"cell": {"a": 6.527, "b": 6.781, "c": 6.213}, "sites": [["Mn", "2a", 0, 0, 0], ["Ti", "2d", 0, 0, 0.5], ["Sb", "4l", 0, 0.5, 0.2507], ["O", "4i", 0, 0.3141, 0], ["O", "4j", 0, 0.3044, 0.5], ["O", "8o", 0.2008, 0, 0.2716]], "relaxed_in": "r²SCAN+U (U = 1.7 eV on Mn and 1.4 eV on Ti)", "starting_structure": "a calculated one from the Alexandria database"}, "values": {"electron_mass_mₑ": 0.56, "electron_masses_by_direction_mₑ": {"along a": 0.41, "along c": 0.54, "along b": 0.95}, "electron_density_of_states_mass_mₑ": 0.59, "effective_density_of_conduction_states_at_300_K_per_cm3": 1.1e+19, "distance_to_the_next_conduction_band_of_its_spin_eV": 0.75, "hole_mass_mₑ": 9.2, "hole_masses_by_direction_mₑ": {"along a": 6.2, "along c": 7.0, "along b": 49}, "hole_density_of_states_mass_mₑ": 8.6, "effective_density_of_valence_states_at_300_K_per_cm3": 6.3e+20, "distance_to_the_next_valence_band_of_its_spin_eV": 0.09}, "ground_state": {"method": "r²SCAN+U", "program": "dft", "energy_above_hull_meV_per_atom": 23, "magnetic_order": "antiferromagnetic"}, "notes_on_the_results": {"notes": ["The gap of these bands, 0.86 eV, is well under HSE06's, 1.68, but HSE06 can overstate the gaps of such compounds, so either may be the nearer.", "The magnetic cell is twice as large as the crystal's primitive cell. That folds the bands, so the next band can be the same one, brought from another wavevector."], "on_the_method": {"known_error": "We have no test on magnets or on bands as narrow as its holes', whose masses depend strongly on the functional and the U, and whose real carriers often hop as small polarons."}}, "run_times": {"this_property": ["r²SCAN+U single point with band energies, 5 runs (24 atoms, 128 k-points, spin-polarised): from 36 s (bands at 65 k-points) to 63 s (bands at 320 k-points) on 16 vCPUs (AMD EPYC), summing to 4.4 min.", "BoltzTraP2, band interpolation and Boltzmann transport (24 atoms, 6 bands, 570 irreducible k-points): 7 s on 4 vCPUs (AMD EPYC).", "Together these used 71 vCPU-minutes."]}}